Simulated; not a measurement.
{"formula": "Cd2OSe", "space_group": "I-42d", "property": "point defect", "of": {"defect": "F on Se's site"}, "method": {"name": "DD-RSH-CAM supercell at one k-point, with the atoms held where r²SCAN left them after a search in PBEsol, and corrected for its size", "program": "VASP 6.6.1, with our DFT code for the band gap and the permittivities, and pydefect 0.10.1 for the correction", "known_error": "Seventeen donors' levels were 0.19 eV from measured ones on average, but the six deeper than 0.1 eV were 0.4 off and the worst 1.7."}, "notes": ["Only the nearest neighbours are listed, so longer bonds may be left out.", "The remaining notes are on the crystal's structure and ground state.", "The gap of an oxide of Zn, Cd, In or tetravalent Sn in r²SCAN is often half the real one."], "caution": "Some of these results are doubtful; see the notes after them.", "structure": {"cell": {"a": 5.609, "c": 10.962}, "sites": [["Cd", "8d", 0.1815, 0.25, 0.125], ["O", "4a", 0, 0, 0], ["Se", "4b", 0, 0, 0.5]], "relaxed_in": "r²SCAN", "starting_structure": "a calculated one from the Alexandria database"}, "values": {"host_band_gap_eV": 1.14, "stable_charges": [1, 0], "transition_levels": [{"charges": "+1/0", "above_valence_band_eV": 1.14, "below_conduction_band_eV": 0.0, "kind": "shallow donor"}]}, "ground_state": {"method": "r²SCAN", "program": "our DFT code", "energy_above_hull_meV_per_atom": 84, "magnetic_order": "none"}, "notes_on_the_results": {"notes": ["Those differ slightly, which adds to the error of any difference between the runs, and can by itself fail a check.", "Charges from +1 to −1 were calculated, in a supercell of 48 atoms whose images lie 10.4 Å apart. There, at one mean-value k-point, away from Γ, VASP relaxed eleven defect structures with PBEsol, and then, with r²SCAN, the best at each charge that the defect held. A relaxation stops, often at its first step in the second functional, once it is predicted to gain under 4 meV more in the first or 8 meV in the second, and that gain is counted. One that runs out of steps may have up to 50 meV left. The size correction (after Kumagai and Oba) uses a static permittivity of 12.2 to 12.7 by axis, from our DFT code's perturbation theory with r²SCAN. That functional gives this crystal a direct gap of only 0.29 eV, so the permittivity is a rough one, from a coarse k-mesh that avoids the points of high symmetry.", "VASP then ran DD-RSH-CAM on two of the defect's structures and on the perfect cell, with the atoms held. Those are the states that were stable in r²SCAN or might become so, and the hybrid hasn't tested any other charge. The valence-band top is the perfect cell's highest level, moved by r²SCAN's step from its k-point to the true top, and the gap of 1.1 eV is DD-RSH-CAM's by our DFT code. DD-RSH-CAM's share of exact exchange falls from 100% at short range to 13% at long range, which is the inverse of the crystal's electronic permittivity, and is half way between at 0.4 Å.", "As the Fermi level rises through the gap, the defect's charge goes from +1 to 0. (+1/0) is shallow: no deeper state of its electron was found, and a hydrogen-like model with a calculated band mass of 0.092 free-electron masses binds it by under 0.01 eV. No negative state was found to be stable in the gap.", "Counting from the valence-band top, the study from r²SCAN's energies, in HSE06's gap of 0.8 eV, has (+1/0) shallow, under 0.01 eV from the conduction-band bottom by a hydrogen-like model.", "At a charge of +1, it has 3 Cd at 2.33 to 2.44 Å, where Se had 4 Cd at 2.65 Å (of which 1 Cd is now 3.41 Å away), and lies 0.4 Å off the site.", "In DD-RSH-CAM some of the charge is in a band at a charge of 0, so that state is left out.", "At a charge of −1 the extra electrons spread widely from each of the search's usual starting structures that settled in PBEsol, whose conduction band lies too low. So three distorted starting structures were relaxed again at a k-point where that band lies 0.90 eV higher. The lowest structure that kept those electrons localised was relaxed in r²SCAN at the usual k-point, and kept them there too.", "These further numbers aren't settled. A state at a charge of 0 isn't counted, since some of the charge is in a band. If it is counted, then by DD-RSH-CAM's own states, at +1 and 0, (+1/0) lies 0.78 eV inside the conduction band. The energy of so spread an electron depends on the cell. At its one k-point, the perfect crystal's lowest empty level lies 1.32 eV above the conduction-band bottom, and the electron gains up to 0.24 eV by exchange with itself.", "A shallow level's depth isn't the hybrid's own, since the model takes its mass and permittivity from the study in r²SCAN. In our tests on nine oxides of Zn, Cd or main-group metals, DD-RSH-CAM's gap was always wider than the measured one, by 0.7 eV on average. So this gap may be too wide, and levels may lie nearer one edge or both than is given."]}, "run_times": {"this_property": ["Our DFT code, r²SCAN DFPT permittivity and Born charges with their ground state (8 atoms, 245 k-points, further k-points of its own for the field's response): 34 s on 16 vCPUs (AMD EPYC).", "Our DFT code, RPA@r²SCAN dielectric matrix at one q-point with its ground state (8 atoms, 4 k-points, 719 empty bands, 150 eV screening cutoff): 11 s on 16 vCPUs (AMD EPYC).", "Our DFT code, DD-RSH-CAM single point (8 atoms, 5×5×5 k-mesh): 74 s on 16 vCPUs (AMD EPYC).", "Our DFT code, r²SCAN single point (8 atoms, 75 k-points): 8 s on 4 vCPUs (Intel Xeon Platinum 8375C).", "Our DFT code, HSE06 single point (8 atoms, 5×5×5 k-mesh): 34 s on 16 vCPUs (AMD EPYC).", "Our DFT code, HSE06 single point with band energies (8 atoms, 5×5×5 k-mesh, bands at 3 k-points): 47 s on 16 vCPUs (AMD EPYC).", "Our DFT code, r²SCAN single point with band energies (8 atoms, 5×5×5 k-mesh, bands at 4 k-points): 7 s on 4 vCPUs (AMD EPYC).", "Our DFT code, r²SCAN DFPT permittivity and Born charges with their ground state (8 atoms, 75 k-points): 7.1 min on 4 vCPUs (Intel Xeon 6975P-C).", "Our DFT code, r²SCAN DFPT Γ-point phonons with their ground state (8 atoms, 75 k-points): 57 min on 4 vCPUs (Intel Xeon Platinum 8375C).", "pydefect, finite-size charge corrections, 11 runs: 2 s each on 4 vCPUs, summing to 22 s.", "Its runs, timed or not, include those on the perfect crystal, and the semilocal search for the defect's structures."]}}